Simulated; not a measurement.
{"formula": "BaLaIn", "space_group": "P4/nmm", "property": "orbital make-up of the electronic states", "method": {"name": "r²SCAN, with Löwdin's projections of the states", "program": "our DFT code", "known_error": "In our tests on 61 crystals, our DFT code and VASP agreed within 0.05 eV on a centre and 1 point on a share nine times in ten, but another choice of orbitals often changes a share by 10 to 60% of itself, and typically moves a centre by 0.1 eV, or by 0.3 for an early metal's d and 0.7 for a metal's p."}, "notes": ["Our DFT code projects the states on free atoms' orbitals, made orthogonal by Löwdin's method, and our own script averages over energy, so counts and shares are approximate.", "A shell's centre is the mean energy of the middle 80% of its filled states, over all its element's atoms, and its marks are the means around their 10% and 90% points. Its count includes its share of the bonds, so a formally empty shell has one too.", "Energies are from the Fermi level, and states are counted down to −12 eV, or −17 for Ba 5p, La 5d, In 5s and In 5p. A shell may have gaps between its marks, so its centre is a mean and needn't be a level. Weight in a distant band can pull a mark far out, and the centre too.", "Densities of states are of both spins, and are converged to about 5%, except beside narrow peaks and in dips. Those at the Fermi level are averaged over about 0.1 eV, so beside a steep edge they take in its tail.", "The rest of the states lies in shells that aren't named, such as most elements' outer s, or in no orbital, as between the atoms. Most metals' empty p shells aren't projected on, so their neighbours' counts and shares take in part of that weight.", "The empty d shell of Ba is projected on for the shares, and not for the counts.", "The d shells of Ba and La are wide enough to take in part of the neighbours' states, so their weight in the filled states and at the Fermi level can be too high.", "The f shell of La is empty in the free atom, so its count is mixed in from other states, and its weight in the filled states and at the Fermi level depends much on the projection.", "These states are calculated without spin–orbit coupling, which would split Ba 5p and In 5p.", "The remaining notes are on the crystal's structure and ground state.", "r²SCAN can give a metal moments that are too large, or that the real one lacks, and can choose the wrong order."], "values": {"filled_shells": {"Ba 5p": {"electrons_per_atom": 5.9, "centre_eV": -14.5, "lower_mark_eV": -14.8, "upper_mark_eV": -14.3}, "La 5d": {"electrons_per_atom": 2.2, "centre_eV": -1.32, "lower_mark_eV": -4.4, "upper_mark_eV": -0.3}, "La 4f": {"electrons_per_atom": 0.1, "centre_eV": -0.69, "lower_mark_eV": -2.4, "upper_mark_eV": -0.1}, "In 5s": {"electrons_per_atom": 1.4, "centre_eV": -5.17, "lower_mark_eV": -5.8, "upper_mark_eV": -3.6}, "In 5p": {"electrons_per_atom": 2.5, "centre_eV": -1.17, "lower_mark_eV": -2.6, "upper_mark_eV": -0.3}}, "states_at_the_fermi_level_per_eV_per_atom": 0.8, "mean_states_per_eV_per_atom_in_ranges_from_the_fermi_level": {"−1.5 to 0 eV": 0.94, "−0.3 to 0 eV": 0.85, "0 to 0.3 eV": 0.75, "0 to 1.5 eV": 1.25}, "shares_at_the_fermi_level_percent": {"La 5d": 31, "In 5p": 28, "Ba 5d": 24, "La 4f": 5, "In 5s": 1, "the rest": 12}, "states_at_the_fermi_level_per_eV_per_atom_of_its_element": {"Ba 5d": 0.57, "La 5d": 0.73, "La 4f": 0.11, "In 5s": 0.024, "In 5p": 0.66}}, "structure": {"origin_choice": 2, "cell": {"a": 4.216, "c": 13.836}, "sites": [["Ba", "2c", 0.25, 0.25, 0.143], ["La", "2c", 0.25, 0.25, 0.4161], ["In", "2c", 0.25, 0.25, 0.697]], "relaxed_in": "r²SCAN", "starting_structure": "a calculated one from the Alexandria database"}, "ground_state": {"method": "r²SCAN", "program": "our DFT code", "energy_above_hull_meV_per_atom": 39, "magnetic_order": "antiferromagnetic"}, "notes_on_the_results": {"notes": ["Within 1.5 eV of the Fermi level the density of states, per eV and atom and averaged over about 0.1 eV, is highest (2.27) at the upper end of that range. Within 1.5 eV of the Fermi level it is lowest (0.73) at +0.15 eV.", "The remaining notes are on the crystal's structure and ground state.", "The crystal's relaxation began in space group Pmmn with 6 atoms in the primitive cell, and ended within 0.03 Å of the higher symmetry of space group P4/nmm.", "Another structure of this formula, one from Alexandria in space group P4/nmm too but with its atoms arranged differently, lies 18 meV per atom below the crystal."]}, "run_times": {"this_property": ["Our DFT code, r²SCAN single point with density of states, 2 runs (12 atoms, 243 k-points, 768-point k-mesh for the density of states, spin-polarised): 73 to 83 s each on 16 vCPUs (AMD EPYC).", "Of these, the runs added for the analysis of the shells (methods run: r²SCAN) used 22 vCPU-minutes.", "Of these, the runs added for the analysis of the Fermi level (methods run: r²SCAN) used 19 vCPU-minutes.", "A calculation may also rest on runs that weren't added for it."]}}